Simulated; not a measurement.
{"formula": "CuPt2S4", "space_group": "P2/m", "property": "surface energy and band edges", "of": {"face": "(1 0 -1)", "terminations": ["2 S, with 2 Pt at 0.28 Å beneath it as cut", "Cu, with S at 1.37 Å beneath it as cut"]}, "method": {"name": "r²SCAN on a slab", "program": "dft"}, "notes": ["The cut breaks 8.5 Pt–S (2.39 to 2.92 Å) and 4.3 Cu–S (2.28 Å) bonds per nm², for the two new faces together.", "The slab's two sides differ, so its energy and stress are their means, and any pair of numbers is in the order of the terminations.", "The slab is bare and stoichiometric. A learned potential (PET-OMat) chose its cut.", "The values leave out spin–orbit coupling.", "The remaining notes are on the crystal's structure and ground state.", "r²SCAN puts Cu's and Ag's filled d levels too high, so such a compound's gap is typically 0.6 to 1.1 eV too narrow, and can close."], "caution": "Some of these results are doubtful; see the notes after them.", "values": {"mean_surface_energy_J_per_m2": null, "ionisation_energy_eV": null, "electron_affinity_eV": null}, "structure": {"cell": {"a": 6.23, "b": 6.931, "c": 6.417, "beta": 115.22}, "sites": [["Cu", "2m", 0.1612, 0, 0.3577], ["Pt", "1b", 0, 0.5, 0], ["Pt", "1h", 0.5, 0.5, 0.5], ["Pt", "2j", 0.5, 0.2484, 0], ["S", "2m", 0.2468, 0, 0.755], ["S", "2n", 0.2366, 0.5, 0.783], ["S", "4o", 0.2834, 0.2676, 0.2308]], "relaxed_in": "r²SCAN", "starting_structure": "a calculated one from the Materials Project", "slab": {"atoms": 42, "thickness_A": 16.0, "surface_cell": {"a": 6.78, "b": 6.93, "gamma": 90.0}}}, "ground_state": {"method": "r²SCAN", "program": "dft", "energy_above_hull_meV_per_atom": 0, "magnetic_order": "none"}, "notes_on_the_results": {"notes": ["As cut, the slab seems to have an electric field inside, from a polar cut or from charge that passes between its sides, and it wasn't relaxed. Another termination of this face needn't have one. Such a field tilts a slab's levels, and makes its energy depend on its thickness. So its figures are unreliable, and none is given as a value."], "on_the_method": {"known_error": "None applies, since it gives no value."}}, "run_times": {"this_property": ["The learned potential PET-OMat, first guess at the structure, which DFT may not use (14 atoms): 11 s on 4 vCPUs (AMD EPYC).", "The learned potential PET-OMat, screening and relaxations of candidate slabs, 3 runs (at most 128 atoms): from 86 s (1 face) to 8.1 min (15 faces) on 16 vCPUs, summing to 11 min.", "r²SCAN single point, 17 runs: from 11 s (14 atoms, 175 k-points) to 2.3 min (42 atoms, 64 k-points, cell with vacuum) on 16 vCPUs, summing to 15 min.", "r²SCAN single point, 6 runs: from 14 s (14 atoms, 5×5×5 k-mesh) to 2.7 min (56 atoms, 15 k-points, cell with vacuum) on 4 vCPUs, summing to 5.1 min.", "r²SCAN single point (14 atoms, 832 k-points): 4 s on one H100 GPU.", "r²SCAN relaxation in a fixed cell, 8 runs (cell with vacuum): from 29 s (28 atoms, 16 k-points, 5 steps) to 2.0 min (42 atoms, 36 k-points, 8 steps) on 16 vCPUs, summing to 8.3 min.", "r²SCAN single point with band energies, 2 runs (cell with vacuum): 1.8 min (42 atoms, 64 k-points, bands at 16 k-points) and 1.9 min (84 atoms, 15 k-points, bands at 14 k-points) on 16 vCPUs (AMD EPYC).", "r²SCAN single point with band energies, 2 runs (14 atoms, bands at 1 k-point): 19 s (90 k-points) and 20 s (72 k-points) on 4 vCPUs (AMD EPYC).", "HSE06 single point with band energies (14 atoms, 72 k-points, bands at 6 k-points): 31 s on 16 vCPUs (AMD EPYC).", "HSE06 single point, 3 runs: from 3.6 min (14 atoms, 72 k-points) to 17 min (28 atoms, 16 k-points, cell with vacuum) on 16 vCPUs (AMD EPYC), summing to 28 min.", "HSE06 single point (56 atoms, 6 k-points, cell with vacuum): 29 min on 32 vCPUs (AMD EPYC).", "Together these used 33 vCPU-hours and 4 s of an H100.", "These runs were for 5 cuts of its faces together."]}}